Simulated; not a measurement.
{"formula": "HgCdTe2", "space_group": "Pmn2_1", "property": "self-trapping of a carrier as a small polaron", "of": {"carrier": "hole"}, "method": {"name": "r²SCAN+rVV10 supercell at one k-point, searched from several distortions in PBEsol, with the carrier's self-interaction avoided by taking its energy from an orbital of the distorted, neutral cell and its forces from a run with a twentieth of it", "program": "VASP 6.6.1, with our DFT code for the permittivities", "known_error": "In 34 cases in oxides and halides, of which only three were free holes, it agreed with measurement on whether a carrier traps itself."}, "notes": ["A starting distortion around a single atom was calculated for Te, and for no other element.", "The values leave out spin–orbit coupling.", "The remaining notes are on the crystal's structure and ground state.", "The ground state's two gaps alone don't show whether spin–orbit coupling has inverted the bands.", "With spin–orbit coupling a gap in r²SCAN+rVV10 is usually too narrow, unless the bands are inverted, so it needn't be nearer the real one than the gap without."], "caution": "Some of these results are doubtful; see the notes after them.", "values": {"trapping_energy_eV": 0.0}, "structure": {"cell": {"a": 4.604, "b": 7.965, "c": 7.568}, "sites": [["Hg", "2a", 0, 0.0829, 0], ["Cd", "2a", 0, 0.4177, 0.4997], ["Te", "2a", 0, 0.0841, 0.3739], ["Te", "2a", 0, 0.4173, 0.8729]], "relaxed_in": "r²SCAN+rVV10", "starting_structure": "a calculated one from the Alexandria database"}, "ground_state": {"method": "r²SCAN+rVV10", "program": "our DFT code", "energy_above_hull_meV_per_atom": 9, "magnetic_order": "none"}, "notes_on_the_results": {"notes": ["The supercell has 48 atoms, and its images lie 11.0 Å apart. In that cell, at one mean-value k-point, away from Γ, VASP relaxed four starting distortions with PBEsol, in which none bound the hole, and then the likeliest of them with r²SCAN+rVV10. In r²SCAN+rVV10, at that k-point, the undistorted cell's highest filled orbital is 79% on Te, 13% on Hg and 8% on Cd, counting only what lies within spheres about the atoms.", "No self-trapped hole was found. From the likeliest starting structure it spread too far to count as localised in both functionals, even when the forces that it exerts on the atoms were artificially increased. So the trapping energy is given as 0. A large polaron, wider than the cell, isn't ruled out.", "Another form of this crystal is 5 meV per atom lower, so this one may be unstable to a distortion that this supercell can't hold.", "The remaining notes are on the crystal's structure and ground state.", "In r²SCAN+rVV10, a gap as narrow as this crystal's is often half the real one, or less."]}, "run_times": {"this_property": ["Our DFT code, r²SCAN single point, 2 runs (8 atoms): 10 s (45 k-points) and 20 s (144 k-points) on 4 vCPUs.", "Our DFT code, r²SCAN single point with band energies (8 atoms, 90 k-points, bands at 111 k-points): 14 s on 16 vCPUs (AMD EPYC).", "Our DFT code, r²SCAN single point with band energies, 2 runs (8 atoms, 90 k-points, bands at 4 k-points): 15 to 18 s each on 4 vCPUs (AMD EPYC).", "Our DFT code, r²SCAN DFPT permittivity and Born charges with their ground state (8 atoms, 45 k-points): 3.0 min on 16 vCPUs (AMD EPYC).", "Our DFT code, r²SCAN DFPT Γ-point phonons with their ground state (8 atoms, 45 k-points): 15 min on 16 vCPUs (AMD EPYC)."]}}